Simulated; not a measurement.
{"formula": "Ho6Cu16Al7", "space_group": "Fm-3m", "property": "electric field gradients and quadrupole couplings", "method": {"name": "r²SCAN", "program": "our DFT code", "known_error": "In our tests on 74 crystals, 83 quadrupole couplings of various elements lay typically 10% from the measured ones, and within 25% four times in five, though small ones can be far off."}, "notes": ["In our tests on five metals of lanthanides with 4f in the core, each relaxed in both codes, our DFT code's and VASP's gradients at atoms other than the lanthanide and Pt differed by up to a quarter, and small ones and their asymmetries by more.", "The remaining notes are on the crystal's structure and ground state.", "Ho is calculated as trivalent, with its 4f electrons held in the core, so their moment and levels are left out. Its PAW file is pslibrary's, regenerated with an added f projector that was set by agreement with VASP."], "caution": "Some of these results are doubtful; see the notes after them.", "values": {"sites": null}, "structure": {"cell": {"a": 12.202}, "sites": [["Ho", "24e", 0.2866, 0, 0], ["Cu", "32f", 0.1222, 0.1222, 0.1222], ["Cu", "32f", 0.3264, 0.3264, 0.3264], ["Al", "4a", 0, 0, 0], ["Al", "24d", 0, 0.25, 0.25]], "relaxed_in": "r²SCAN", "starting_structure": "a calculated one from the Materials Project"}, "ground_state": {"method": "r²SCAN", "program": "our DFT code", "energy_above_hull_meV_per_atom": 0, "magnetic_order_without_4f_moments": "none"}, "notes_on_the_results": {"notes": ["The gradients are for atoms at rest. Vzz is the tensor's principal value of largest size, in 10²¹ V/m², and η its asymmetry. C_Q is the size of eQVzz/h, for ⁶³Cu, which has spin 3/2 and Q = −220 mb (Stone, IAEA, INDC(NDS)-0833, 2021). A site's number counts its element's sites in the structure's order. None is given as a value, since a gradient at Cu didn't settle.", "At Cu1, Vzz = −0.99 along ⟨111⟩ (towards a neighbouring Al) and η = 0, so ⁶³Cu has C_Q = 5.27 MHz and its NQR line at 2.64 MHz.", "The gradient at Cu2 didn't settle, since its Vzz of about +0.24 changes by 0.20 on a coarser mesh of k-points.", "By Löwdin's projections, Cu1's d orbitals hold 9.71 electrons, and dxy + dx²−y² − (dxz + dyz)/2 − dz² is 0.00, with z along the axis of Vzz. These counts move charge from anions to cations, so they compare only between sites with like neighbours, and to about 0.03 electron. A positive imbalance makes Vzz more positive, but uneven p orbitals, which aren't counted, often outweigh it.", "Vzz at other sites: Ho +14.9, Al1 0 by symmetry, Al2 +0.35 (with η = 0.99, so of unsure sign). Vzz at Ho is unsure, since the 4f electrons are frozen as a round shell, which leaves out their own gradient. Vzz at Al2 is unsure, since it changes much with the k-points.", "At another element's site that isn't called unsure, a coarser mesh of k-points may change the gradient by up to a quarter, or by 0.04 × 10²¹ V/m² where it is small."]}, "run_times": {"this_property": ["Our DFT code, r²SCAN single point with electric field gradients (29 atoms, 6×6×6 k-mesh): 31 s on 16 vCPUs (Intel Xeon).", "Our DFT code, r²SCAN single point with electric field gradients (29 atoms, 5×5×5 k-mesh): 35 s on 4 vCPUs (AMD EPYC).", "Our DFT code, r²SCAN single point (29 atoms, 6×6×6 k-mesh): 16 s on 16 vCPUs (AMD EPYC).", "Together these used 15 vCPU-minutes."]}}